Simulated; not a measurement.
{"formula": "Ta4AlC3", "space_group": "P6_3/mmc", "property": "core-level shift in X-ray photoemission", "of": {"line": "Al 2p", "reference": "aluminium, in space group 225"}, "method": {"name": "r²SCAN without spin–orbit coupling, with a core electron lifted to the Fermi level on one atom in a supercell of 144 atoms, and the valence electrons relaxed (ΔSCF). Our own script subtracts the reference crystal's result", "program": "VASP 6.6.1", "known_error": "In our tests on 43 lines of metals it missed the measured shifts by 0.3 eV on average, and Pd's and Pt's in intermetallics were about 0.6 too high."}, "notes": ["A positive shift is a higher binding energy than the reference's. The initial-state part is from the level's depth in the ground state, and the screening part is positive where the hole is screened less well than in the reference. Satellites, vibrations and surfaces are left out.", "The level's depth is from the crystal's own cell, and the screening part from two runs of the supercell with the same settings, with the hole and without. There the hole's atom is a species of its own, and the others may have softer PAW files.", "The reference was calculated at its measured structure."], "caution": "The crystal's structure or ground state is in some doubt; see the notes after the results.", "structure": {"cell": {"a": 3.125, "c": 24.168}, "sites": [["Ta", "4e", 0, 0, 0.1574], ["Ta", "4f", "1/3", "2/3", 0.0553], ["Al", "2c", "1/3", "2/3", 0.25], ["C", "2a", 0, 0, 0], ["C", "4f", "1/3", "2/3", 0.6079]], "relaxed_in": "r²SCAN", "starting_structure": "a measured one from the Crystallography Open Database"}, "values": {"binding_energy_from_the_fermi_level_eV": 72.74, "binding_energy_shift_eV": 0.04, "initial_state_part_eV": -0.18, "screening_part_eV": 0.22, "counted_from": "the Fermi level", "reference_counted_from": "the Fermi level"}, "ground_state": {"method": "r²SCAN", "program": "our DFT code", "energy_above_hull_meV_per_atom": 4, "magnetic_order": "none"}, "notes_on_the_results": {"notes": ["The remaining notes are on the crystal's structure and ground state.", "Learned potentials relaxed some other structures of this formula and put them higher, and DFT didn't calculate them, so one may still be lower."]}, "run_times": {"this_property": ["VASP, r²SCAN ground state with its core levels, 2 runs: 12 s (1 atom, 23×23×23 k-mesh) and 3.0 min (16 atoms, 512 k-points) on 16 vCPUs.", "VASP, r²SCAN ΔSCF core-level binding energy from a ground state and a core-hole run, 2 runs: 77 s (27 atoms, 4×4×4 k-mesh) and 99 min (144 atoms, 32 k-points) on 16 vCPUs (AMD EPYC).", "Together these used 28 vCPU-hours.", "Its runs, timed or not, include those on its reference."]}}